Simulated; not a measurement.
{"formula": "RbIrTe2", "space_group": "R-3m", "property": "refractive index and optical absorption", "method": {"name": "r²SCAN with spin–orbit coupling, by independent particles, with the shift that would give HSE06's gap without the coupling, and without excitons, local fields or phonons", "program": "dft", "known_error": "In our tests it missed 15 measured gaps of compounds of Tl, Pb or Bi by 0.4 eV on average, mostly too low, and eight refractive indices were 4% too high."}, "notes": ["Each transition is smeared by 0.1 eV, which limits how well an onset is placed.", "The onsets share the error of HSE06's gap. In our tests on nine compounds of Pd, Pt or Ir without moments, none an oxide, fluoride or chloride, HSE06 missed the measured gap by 0.3 eV on average, either way.", "The remaining notes are on the crystal's structure and ground state.", "Without spin–orbit coupling, a narrow gap in r²SCAN+rVV10 of a compound of Sb, Te, Hg or Tl can be too wide as well as too narrow.", "With spin–orbit coupling a gap in r²SCAN+rVV10 is usually too narrow, so it needn't be nearer the real one than the gap without."], "values": {"refractive_index_at_long_wavelengths": 3.22, "electronic_permittivity": 10.4, "refractive_index_at_589_nm": 4.04, "refractive_index_at_589_nm_by_polarisation": {"across c": 4.52, "along c": 2.87}, "birefringence_at_long_wavelengths": 0.598, "birefringence_at_589_nm": 1.648, "abbe_number": null, "onset_of_direct_absorption_at_1_per_μm_eV": 1.52, "onset_above_band_gap_eV": 0.12, "onset_of_direct_absorption_at_10_per_μm_eV": 1.88, "direct_absorption_at_589_nm_per_μm": 21, "efficiency_of_an_ideal_solar_cell_0.5_μm_thick_by_direct_absorption_percent": 28.1}, "structure": {"cell": {"a": 4.116, "c": 23.638}, "sites": [["Rb", "3a", 0, 0, 0], ["Ir", "3b", 0, 0, 0.5], ["Te", "6c", 0, 0, 0.2206]], "relaxed_in": "r²SCAN+rVV10", "starting_structure": "a calculated one from the Alexandria database"}, "ground_state": {"method": "r²SCAN+rVV10", "program": "dft", "energy_above_hull_meV_per_atom": 57, "magnetic_order": "none"}, "notes_on_the_results": {"notes": ["Every transition is moved up by 0.43 eV, which without the coupling would make the least direct gap 1.68 eV, as in HSE06. The coupling narrows r²SCAN's least direct gap by 0.15 eV, to 1.10 eV, which the shift makes 1.52 eV. It narrows r²SCAN's band gap by 0.18 eV, and the same change turns the 1.58 eV in HSE06 into 1.40 eV.", "Up to 9 eV, the mean ε₂, smoothed by 0.1 eV, has peaks of 12 at 2.7 eV, 8.7 at 5.6 eV and 8.4 at 6.8 eV.", "Light of 589 nm lies above the direct gap, so the index there is the real part of a complex one, which we haven't tested and which can change fast with the wavelength. The mean index doesn't rise from 656 nm to 486, where it is 4.13 and 3.74, so it has no Abbe number.", "Sunlight (AM1.5G) offers 32.8 mA/cm² above the band gap of 1.40 eV, of which a film 500 nm thick on a mirror, with no reflection at its front, absorbs 27.7 by direct transitions. With only the radiative loss of a perfect absorber with that gap, a film's efficiency would be 28.1%.", "Without the coupling, by the same functional and shift, absorption would reach 1 per μm at 1.68 eV, which is 0.10 eV above its band gap of 1.58 eV; at 589 nm the absorption would be 18 per μm and the index 4.32; a film's efficiency would be 26.9%.", "HSE06's own gap with the coupling is 1.28 eV, where this spectrum takes 1.40."]}, "run_times": {"this_property": ["r²SCAN single point, 2 runs (4 atoms): 7 s (100 k-points) and 15 s (392 k-points) on 4 vCPUs (Intel Xeon).", "r²SCAN single point with band energies, 4 runs (4 atoms, 100 k-points): from 7 s (bands at 53 k-points) to 15 s (bands at 70 k-points) on 4 vCPUs (Intel Xeon), summing to 43 s.", "HSE06 single point with band energies, 2 runs (4 atoms, 196 k-points): 13 s (bands at 1 k-point) and 30 s (bands at 6 k-points) on 16 vCPUs (Intel Xeon).", "r²SCAN+SOC single point with band energies (4 atoms, 100 k-points, with a search for the band edges over many further k-points): 10 s on 16 vCPUs (Intel Xeon).", "r²SCAN+SOC single point with independent-particle optics (4 atoms, 392 k-points, 25,088-point k-mesh for the optics, 112 bands): 9.2 min on 16 vCPUs (Intel Xeon).", "r²SCAN single point with independent-particle optics (4 atoms, 392 k-points, 25,088-point k-mesh for the optics, 56 bands): 57 s on 16 vCPUs (Intel Xeon).", "r²SCAN single point with independent-particle optics (4 atoms, 196 k-points, 56 bands, k·p interpolation between the k-points): 23 s on 4 vCPUs (Intel Xeon).", "Together these used 3.1 vCPU-hours."]}}